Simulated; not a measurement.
{"formula": "CsCd2Zn2As3", "space_group": "P4mm", "property": "Bader charges", "method": {"name": "r²SCAN+rVV10, with Bader's analysis of the density", "program": "our DFT code", "known_error": "In our tests on over 100 crystals, our DFT code's and VASP's mean charges of an element differed by 0.01 e in the median, and by about 0.3 e at most, in perchlorates, where our DFT code's match a calculation with all the electrons."}, "notes": ["Sites are numbered by element in the order of the structure's list, and are given only where an element's atoms differ by 0.05 e or more.", "A Bader charge is not an oxidation state: in a salt it's usually smaller, and in an alloy it also counts how the atoms share the space.", "Our own script averages the atoms' charges, and gives any maximum of the density on a bond between two like atoms of a non-metal or metalloid to those atoms."], "caution": "The crystal's structure or ground state is in some doubt; see the notes after the results.", "structure": {"cell": {"a": 4.334, "c": 10.647}, "sites": [["Cs", "1a", 0, 0, 0], ["Cd", "2c", 0.5, 0, 0.3514], ["Zn", "2c", 0.5, 0, 0.6688], ["As", "1a", 0, 0, 0.5263], ["As", "1b", 0.5, 0.5, 0.2044], ["As", "1b", 0.5, 0.5, 0.7899]], "relaxed_in": "r²SCAN+rVV10", "starting_structure": "a calculated one from the Open Quantum Materials Database"}, "values": {"mean_charges_e": {"Cs": 0.77, "Cd": 0.47, "Zn": 0.58, "As": -0.96}, "charges_of_unlike_sites_e": {"As1": -1.02, "As2": -0.85, "As3": -1.0}, "mean_basin_volumes_Å3": {"Cs": 36.9, "Cd": 20.5, "Zn": 15.6, "As": 30.3}}, "ground_state": {"method": "r²SCAN+rVV10", "program": "our DFT code", "energy_above_hull_meV_per_atom": 21, "magnetic_order": "none"}, "notes_on_the_results": {"notes": ["The remaining notes are on the crystal's structure and ground state.", "In r²SCAN+rVV10, a gap as narrow as this crystal's is often half the real one, or less."]}, "run_times": {"this_property": ["Our DFT code, r²SCAN+rVV10 single point with Bader charges (8 atoms, 196 k-points): 35 s on 4 vCPUs (Intel Xeon)."]}}